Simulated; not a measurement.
{"formula": "C10H10BCl2F4Mo", "space_group": "Pmmn", "property": "magnetic ground state among collinear orders", "method": {"name": "r²SCAN+rVV10", "program": "dft", "known_error": "On insulators without a U in our tests, it told rightly whether a magnet has a net moment or is an antiferromagnet in 124 of 135, missed measured ordered moments by 0.4 μB on average, and gave an order to 9 of 22 that really have none. Its competing phases and elements may have used any of our builds. Put on one zero, their energies agreed within 0.13 meV per atom in nine of ten, but about one magnetic run in fifty ended in another state."}, "notes": ["The moments are spins alone, and a site's is that within a sphere whose radius is about 0.4 of its atom's shortest bond.", "Without a U, the gap in r²SCAN+rVV10 of a compound with moments on an open d shell can be several times too narrow."], "caution": "Some of these results are doubtful; see the notes after them.", "structure": {"origin_choice": 2, "cell": {"a": 8.927, "b": 9.459, "c": 6.846}, "sites": [["Mo", "2a", 0.25, 0.25, 0.1931], ["B", "2b", 0.25, 0.75, 0.6132], ["C", "4e", 0.25, 0.0062, 0.1513], ["C", "8g", 0.1212, 0.04, 0.2644], ["C", "8g", 0.17, 0.0974, 0.4432], ["H", "4e", 0.25, 0.5374, 0.0054], ["H", "8g", 0.0061, 0.031, 0.2183], ["H", "8g", 0.099, 0.1346, 0.5596], ["Cl", "4f", 0.0647, 0.25, 0.9385], ["F", "4e", 0.25, 0.6283, 0.7311], ["F", "4f", 0.6218, 0.25, 0.5047]], "relaxed_in": "r²SCAN+rVV10", "starting_structure": "a measured one from the Crystallography Open Database"}, "values": {"magnetic_order": "antiferromagnetic", "kind_of_order_is_decided_in_this_method": false, "net_moment_μB_per_formula_unit": 0.0, "site_moments_μB": {"Mo": [0.65, -0.65], "Cl": [0.05, -0.05]}, "list_of_orders": [{"order": "spins opposed in all of the Mo–Mo pairs at 6.85 Å and all at 7.02 Å", "energy_meV_per_magnetic_atom": -0.4}, {"order": "the ground state's order (spins opposed in none of the Mo–Mo pairs at 6.85 Å and all at 7.02 Å)", "energy_meV_per_magnetic_atom": -0.4}, {"order": "spins opposed in all of the Mo–Mo pairs at 6.85 Å and half at 7.02 Å", "energy_meV_per_magnetic_atom": -0.3}, {"order": "spins opposed in none of the Mo–Mo pairs at 6.85 Å and half at 7.02 Å", "energy_meV_per_magnetic_atom": -0.2}, {"order": "parallel spins", "energy_meV_per_magnetic_atom": 0}]}, "ground_state": {"method": "r²SCAN+rVV10", "program": "dft", "energy_above_hull_meV_per_atom": 113}, "notes_on_the_results": {"notes": ["By their coarse meshes of k-points, the list's energies can be several meV off.", "The lowest orders that were compared lie within 1 meV per magnetic atom of each other, so in this method the crystal would order only below about 10 K, if at all, unless other pairs of spins couple more strongly.", "Its volume ends 5% smaller than in the measured structure from which it began. The calculation leaves out thermal and zero-point expansion.", "The magnetic order is undecided, since the lowest states are too close to rank with confidence. One of them has a net moment of 1.0 μB per formula unit, and the values are for another. Spins are parallel out to 6.85 Å, and opposed in all of the Mo–Mo pairs at 7.02 Å and in all at 7.74 Å. The spins form alternating (010) layers, 4.7 Å apart. With its spins parallel, the net moment is 1.00 μB per formula unit, which counts the spin outside the spheres too.", "This is the lowest state found from seven collinear starts. The list's distances and energies, per Mo, are from rougher runs with fewer k-points, on the structure relaxed from parallel spins. With the full k-points, and relaxed only where that promised a gain, this state lies 0.4 meV per Mo below parallel spins. Relaxing this order promised next to no gain, so its structure is the one to which the parallel start relaxed. The gap depends on the order: in r²SCAN+rVV10 and on the same k-points, another state, with a net moment of 1.0 μB per formula unit, has a gap that is 0.13 eV narrower. The list leaves out further states, from −0.1 up."]}}